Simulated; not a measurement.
{"formula": "HoPO4", "space_group": "I4_1/amd", "property": "relaxed structure and ground state", "method": {"name": "rVV10", "program": "VASP 6.6.1", "in_general": "The crystal is relaxed with density functional theory in VASP, a plane-wave PAW code, using rVV10, a nonlocal van der Waals functional, with spin. DFT starts from a learned potential's guess (PET-MAD or PET-OMat) where that lies near the starting structure, and from the starting structure too where the guess goes far. A few collinear magnetic orders are tried wherever a moment survives, and the relaxation keeps the starting symmetry unless such an order lowers it. All this is at 0 K, for perfectly ordered crystals, without zero-point energy, spin–orbit coupling or a Hubbard U. VASP gives the energies, forces and stresses, and our own optimiser moves the atoms and the cell, with the stress corrected for the finite cutoff.", "caveats": ["Holding 4f in the core can leave false steps in formation energy against La and Lu, which keep it in the valence. We haven't measured them in rVV10. A frozen 4f shell overstates the lanthanides' contraction. In our r²SCAN tests against measured cells, insulators' volumes were typically 2% too large with Pr or Nd and 1 to 2% too small with Dy to Tm, against 0.5% too large with Y, La or Lu.", "Our PAW files hold the 4f electrons of Ho in the core, as those of a trivalent ion, so its 4f moments and levels are left out unless a method treats that shell by name."]}, "notes": ["Ho is calculated as trivalent, with its 4f electrons held in the core, so their moment and levels are left out.", "Holding 4f in the core can leave false steps in formation energy against La and Lu, which keep it in the valence. We haven't measured them in rVV10. A frozen 4f shell overstates the lanthanides' contraction. In our r²SCAN tests against measured cells, insulators' volumes were typically 2% too large with Pr or Nd and 1 to 2% too small with Dy to Tm, against 0.5% too large with Y, La or Lu."], "values": {"volume_Å3_per_atom": 12.14, "density_g_per_cm3": 5.92, "formation_energy_eV_per_atom": -3.161, "band_gap_eV": 5.64, "least_direct_gap_eV": 5.64, "magnetic_order_without_4f_moments": "none"}, "structure": {"origin_choice": 2, "cell": {"a": 6.92, "c": 6.086}, "sites": [["Ho", "4a", 0, 0.75, 0.125], ["P", "4b", 0, 0.25, 0.375], ["O", "16h", 0, 0.0742, 0.2147]], "relaxed_in": "rVV10", "starting_structure": "a measured one from the Crystallography Open Database", "before_relaxation": {"space_group": "I4_1/amd", "origin_choice": 2, "cell": {"a": 6.877, "c": 6.018}, "sites": [["Ho", "4a", 0, 0.75, 0.125], ["P", "4b", 0, 0.25, 0.375], ["O", "16h", 0, 0.0757, 0.2165]]}}, "measured": ["Measured at an unlisted temperature: a = 6.877 Å and c = 6.018 Å (Ni et al., American Mineralogist 80, 21, 1995; COD 9001657). The relaxed volume is 2.4% larger. In the measured cell, the relaxed fractional coordinates put every atom within 0.02 Å of its measured place."], "notes_on_the_results": {"notes": ["Relaxed HoPO₄: space group I4_1/amd, 12 atoms in the primitive cell, 12.14 Å³ per atom, 5.92 g/cm³", "Neighbours: Ho has 8 O (4 at 2.31 and 4 at 2.40 Å) [distorted HoO₈ triangular dodecahedron]. P has 4 O at 1.56 Å. O has 1 P at 1.56 Å and 2 Ho at 2.31 and 2.40 Å. The shortest Ho–Ho distance is 3.78 Å.", "Formation energy: −3.161 eV per atom, from hcp Ho (space group P6_3/mmc), black P (space group Cmce; measured enthalpies start from red P or else from white P, which lies higher) and O₂ molecules.", "Magnetism: no moments survive from a start with parallel spins. Ho's 4f moment is left out, since its 4f electrons are held in the core.", "Band gap (rVV10): 5.64 eV, direct, at Γ."]}, "run_times": {"this_calculation": ["VASP, rVV10 single point, 2 runs (12 atoms): 37 s (32 k-points, spin-polarised, light settings) and 40 s (5×5×5 k-mesh) on 16 vCPUs (AMD EPYC).", "The learned potential PET-OMat, finite-difference Hessian to precondition DFT's relaxation (12 atoms): 10 s on 4 vCPUs (AMD EPYC).", "VASP, rVV10 relaxation (12 atoms, 32 k-points, 4 steps): 3.2 min on 16 vCPUs (AMD EPYC).", "VASP, rVV10 single point with band energies (12 atoms, 4×4×4 k-mesh, bands at 78 k-points): 70 s on 16 vCPUs (AMD EPYC).", "Together these used 92 vCPU-minutes."]}}